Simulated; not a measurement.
{"formula": "MoMnNi2P4", "space_group": "Pmm2", "property": "Bader charges", "method": {"name": "r²SCAN, with Bader's analysis of the density", "program": "our DFT code", "known_error": "In our tests on over 100 crystals, our DFT code's and VASP's mean charges of an element differed by 0.01 e in the median, and by about 0.3 e at most, in perchlorates, where our DFT code's match a calculation with all the electrons."}, "notes": ["Sites are numbered by element in the order of the structure's list, and are given only where an element's atoms differ by 0.05 e or more.", "A Bader charge is not an oxidation state: in a salt it's usually smaller, and in an alloy it also counts how the atoms share the space.", "Our own script averages the atoms' charges, and gives any maximum of the density on a bond between two like atoms of a non-metal or metalloid to those atoms.", "Electrons between the atoms, as in an electride, count as an atom's unless the density has a maximum there.", "The remaining notes are on the crystal's structure and ground state.", "r²SCAN can give a metal moments that are too large, or that the real one lacks, and can choose the wrong order."], "structure": {"cell": {"a": 3.329, "b": 10.843, "c": 5.753}, "sites": [["Mo", "1a", 0, 0, 0], ["Mo", "1c", 0.5, 0, 0.496], ["Mn", "1b", 0, 0.5, 0.0219], ["Mn", "1d", 0.5, 0.5, 0.4727], ["Ni", "2g", 0, 0.255, 0.9898], ["Ni", "2h", 0.5, 0.2567, 0.5054], ["P", "2g", 0, 0.1442, 0.3324], ["P", "2g", 0, 0.3876, 0.6652], ["P", "2h", 0.5, 0.1407, 0.8304], ["P", "2h", 0.5, 0.366, 0.1637]], "relaxed_in": "r²SCAN", "starting_structure": "a calculated one from the Open Quantum Materials Database"}, "values": {"mean_charges_e": {"Mo": 0.91, "Mn": 0.76, "Ni": 0.22, "P": -0.53}, "charges_of_unlike_sites_e": {"P1": -0.54, "P2": -0.48, "P3": -0.56, "P4": -0.52}, "mean_basin_volumes_Å3": {"Mo": 13.6, "Mn": 9.9, "Ni": 9.8, "P": 15.2}}, "ground_state": {"method": "r²SCAN", "program": "our DFT code", "energy_above_hull_meV_per_atom": 54, "magnetic_order": "antiferromagnetic"}, "notes_on_the_results": {"notes": ["The remaining notes are on the crystal's structure and ground state.", "The crystal's relaxation began in space group P-6m2 with 8 atoms in the primitive cell, and didn't keep that symmetry.", "Against the structure on which the magnetic orders were first compared, the lowest one's relaxation shifts atoms by up to 0.14 Å."]}, "run_times": {"this_property": ["Our DFT code, r²SCAN single point with Bader charges (32 atoms, 512 k-points, spin-polarised): 4.6 min on 16 vCPUs (AMD EPYC)."]}}